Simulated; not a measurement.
{"formula": "LiSrScS3", "space_group": "P2_1/m", "property": "electric field gradients and quadrupole couplings", "method": {"name": "r²SCAN", "program": "dft", "known_error": "In our tests on 74 crystals, 83 quadrupole couplings of various elements lay typically 10% from the measured ones, and within 25% four times in five, though small ones can be far off."}, "notes": ["The gradients are for atoms at rest. Vzz is the tensor's principal value of largest size. A coupling is the size of eQVzz/h, for the isotope's tabulated quadrupole moment Q (Stone, IAEA, INDC(NDS)-0833, 2021). A site's number counts its element's sites in the structure's order.", "The remaining notes are on the crystal's structure and ground state.", "The gap in r²SCAN is typically 20 to 30% too narrow, by our tests."], "values": {"sites": {"Li": {"Vzz_1e21_V_per_m2": 0.05, "asymmetry": 0.02, "isotope": "7Li", "quadrupole_coupling_size_MHz": 0.049, "highest_NQR_line_MHz": 0.024}, "Sr": {"Vzz_1e21_V_per_m2": 2.19, "asymmetry": 0.78, "isotope": "87Sr", "quadrupole_coupling_size_MHz": 16.2, "highest_NQR_line_MHz": 2.55}, "Sc": {"Vzz_1e21_V_per_m2": -1.44, "asymmetry": 0.59, "Vzz_axis": "towards a neighbouring S", "isotope": "45Sc", "quadrupole_coupling_size_MHz": 7.68, "highest_NQR_line_MHz": 1.59}, "S1": {"Vzz_1e21_V_per_m2": -2.09, "asymmetry": 0.61, "isotope": "33S", "quadrupole_coupling_size_MHz": 3.5, "highest_NQR_line_MHz": 1.85}, "S2": {"Vzz_1e21_V_per_m2": -1.53, "asymmetry": 0.56, "isotope": "33S", "quadrupole_coupling_size_MHz": 2.56, "highest_NQR_line_MHz": 1.35}, "S3": {"Vzz_1e21_V_per_m2": 1.7, "asymmetry": 0.72, "isotope": "33S", "quadrupole_coupling_size_MHz": 2.86, "highest_NQR_line_MHz": 1.55}}}, "structure": {"cell": {"a": 7.999, "b": 3.876, "c": 8.516, "beta": 105.54}, "sites": [["Li", "2e", 0.088, 0.25, 0.0914], ["Sr", "2e", 0.2012, 0.25, 0.743], ["Sc", "2e", 0.6721, 0.25, 0.6583], ["S", "2e", 0.1153, 0.25, 0.369], ["S", "2e", 0.5495, 0.25, 0.3424], ["S", "2e", 0.7779, 0.25, 0.9726]], "relaxed_in": "r²SCAN", "starting_structure": "a calculated one from the Open Quantum Materials Database"}, "ground_state": {"method": "r²SCAN", "program": "dft", "energy_above_hull_meV_per_atom": 64, "magnetic_order": "none"}, "run_times": {"this_property": ["r²SCAN single point with electric field gradients (12 atoms, 150 k-points): 9 s on 4 vCPUs (AMD EPYC)."]}}